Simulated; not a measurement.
{"formula": "LaCrFe11", "space_group": "Imm2", "property": "orbital make-up of the electronic states", "method": {"name": "r²SCAN, with Löwdin's projections of the states", "program": "our DFT code", "known_error": "In our tests on 61 crystals, our DFT code and VASP agreed within 0.05 eV on a centre and 1 point on a share nine times in ten, but another choice of orbitals often changes a share by 10 to 60% of itself, and typically moves a centre by 0.1 eV, or by 0.3 for an early metal's d and 0.7 for a metal's p."}, "notes": ["Our DFT code projects the states on free atoms' orbitals, made orthogonal by Löwdin's method, and our own script averages over energy, so counts and shares are approximate.", "A shell's centre is the mean energy of the middle 80% of its filled states, over all its element's atoms, and its marks are the means around their 10% and 90% points. Its count includes its share of the bonds, so a formally empty shell has one too.", "Energies are from the Fermi level, and states are counted down to −12 eV, or −17 for La 5d and Cr 3d. A shell may have gaps between its marks, so its centre is a mean and needn't be a level. Weight in a distant band can pull a mark far out, and the centre too.", "Densities of states are of both spins, and are converged to about 5%, except beside narrow peaks and in dips. Those at the Fermi level are averaged over about 0.1 eV, so beside a steep edge they take in its tail.", "The rest of the states lies in shells that aren't named, such as most elements' outer s, or in no orbital, as between the atoms. Most metals' empty p shells aren't projected on, so their neighbours' counts and shares take in part of that weight.", "The d shell of La is wide enough to take in part of the neighbours' states, so its weight in the filled states and at the Fermi level can be too high.", "The f shell of La is empty in the free atom, so its count is mixed in from other states, and its weight in the filled states and at the Fermi level depends much on the projection.", "The remaining notes are on the crystal's structure and ground state.", "r²SCAN puts the magnetic metals Cr, Fe and Co too low in energy beside many of their compounds, so one that has been made can seem unstable, most of all where that element is among its competing phases.", "r²SCAN can give a metal moments that are too large, or that the real one lacks, and can choose the wrong order."], "structure": {"cell": {"a": 4.797, "b": 8.587, "c": 8.708}, "sites": [["La", "2a", 0, 0, 0], ["Cr", "2a", 0, 0, 0.3698], ["Fe", "2a", 0, 0, 0.6436], ["Fe", "2b", 0, 0.5, 0.2677], ["Fe", "2b", 0, 0.5, 0.7431], ["Fe", "4d", 0, 0.2778, 0.5092], ["Fe", "4d", 0, 0.359, 0.0092], ["Fe", "8e", 0.248, 0.2487, 0.7555]], "relaxed_in": "r²SCAN", "starting_structure": "a guess, made by putting other elements into another crystal's structure, and relaxing or resizing it with learned potentials"}, "values": {"filled_shells": {"La 5d": {"electrons_per_atom": 2.7, "centre_eV": -2.55, "lower_mark_eV": -5.0, "upper_mark_eV": -0.7}, "La 4f": {"electrons_per_atom": 0.2, "centre_eV": -1.64, "lower_mark_eV": -3.8, "upper_mark_eV": -0.4}, "Cr 3d": {"electrons_per_atom": 4.9, "centre_eV": -2.95, "lower_mark_eV": -4.3, "upper_mark_eV": -1.3}, "Fe 3d": {"electrons_per_atom": 6.7, "centre_eV": -2.63, "lower_mark_eV": -4.5, "upper_mark_eV": -0.9}}, "states_at_the_fermi_level_per_eV_per_atom": 0.62, "mean_states_per_eV_per_atom_in_ranges_from_the_fermi_level": {"−1.5 to 0 eV": 1.11, "−0.3 to 0 eV": 0.5, "0 to 0.3 eV": 0.75, "0 to 1.5 eV": 0.85}, "shares_at_the_fermi_level_percent": {"Fe 3d": 71, "Cr 3d": 6, "La 5d": 5, "La 4f": 1, "the rest": 17}, "states_at_the_fermi_level_per_eV_per_atom_of_its_element": {"La 5d": 0.43, "La 4f": 0.055, "Cr 3d": 0.48, "Fe 3d": 0.52}}, "ground_state": {"method": "r²SCAN", "program": "our DFT code", "energy_above_hull_meV_per_atom": 85, "magnetic_order": "ferrimagnetic"}, "notes_on_the_results": {"notes": ["Within 1.5 eV of the Fermi level the density of states, per eV and atom and averaged over about 0.1 eV, is highest (1.67) at the lower end of that range. Within 1.5 eV of the Fermi level it is lowest (0.51) at −0.25 eV."]}, "run_times": {"this_property": ["Our DFT code, r²SCAN single point with density of states (13 atoms, 9×9×9 k-mesh, 16×16×16 k-mesh for the density of states, spin-polarised): 4.9 min on 16 vCPUs (AMD EPYC)."]}}